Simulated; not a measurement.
{"series": "recombinative desorption, as the site changes (reaction: CH₃* + H* → CH₄(g); crystal: AlAs; face: (110); cover of the other sites: none)", "what_changes": "the site", "about": "These values are gathered from the members' own records, and the series may have further members that aren't given here. A pair of members is compared in the methods that have both. The methods disagree on it if two put it in opposite orders, each by more than any stated margin, and it's otherwise too close to tell if one is within that margin. Signs are counted likewise. A percentage is null where the mean size is within the margin. Agreement between methods doesn't show that they're right.", "quantities": [{"quantity": "the barrier from the lowest earlier minimum on the surface to the saddle, in eV", "methods_and_checks": ["Plane-wave PAW DFT on slabs in VASP 6.6.1, with no zero-point terms. A learned potential proposed the structures, r²SCAN+rVV10 converged them, and any other method is a single point on those. This sort of step missed our check against measurements. Against 6 measured barriers to the desorption of H₂ from Si, Ge and diamond, and of HCl and HBr from Ge, with zero-point terms added and the lowest of our mechanisms for each, r²SCAN+rVV10 was off by 0.33 eV on average (15% of their mean size), and too high in 4. On the same structures the error was 0.34 eV (15%) in HSE06-D3(BJ), 0.43 eV (19%) in rev-vdW-DF2, 0.49 eV (21%) in RPBE. Of 8 differences over 0.3 eV between those cases, r²SCAN+rVV10 had the right sign in 8, and was off by 0.63 eV (39%) on average. Most of the references rest on desorption peaks with an assumed prefactor, and are uncertain by about 15%. The largest misses, on diamond, are each for one mechanism. These checks, and any counts of repeated searches, are from calculations in our DFT code, another code. On our DFT code's structures for 81 cases, VASP's barriers and energies differed from that code's by a mean 0.016 eV in r²SCAN+rVV10 (1.4% of their mean size), by 0.009 eV or less in HSE06-D3(BJ) and RPBE (under 1%), and by 0.031 eV in rev-vdW-DF2 (3%). In the 38 quickest of 64 cases that were repeated whole, r²SCAN+rVV10's values differed by a median 0.013 eV (1%). But three of those searches ended with another path or site, and had values up to fourfold, or 1.5 eV, apart. RPBE has no dispersion term, so can put a state that dispersion binds, as it does a large adsorbed molecule, far too high. The methods' agreement is therefore also counted without it."], "members": [{"member": "at two bonded surface atoms (Al–CH₃ and As–H)", "note": "Its own record lists a doubt.", "r²SCAN+rVV10": 1.33, "HSE06-D3(BJ)": 1.43, "rev-vdW-DF2": 1.28, "RPBE": 1.31}, {"member": "at two top atoms that face each other across a trough (Al–CH₃ and As–H)", "r²SCAN+rVV10": 1.02, "HSE06-D3(BJ)": 1.1, "rev-vdW-DF2": 1.01, "RPBE": 1.12}], "agreement": {"margin": 0.03, "all methods but RPBE": {"on_each_member's_sign": {"agree": 2, "disagree": 0}, "on_each_pair's_order": {"agree": 1, "disagree": 0}}, "all methods": {"on_each_member's_sign": {"agree": 2, "disagree": 0}, "on_each_pair's_order": {"agree": 1, "disagree": 0}}, "HSE06-D3(BJ) against r²SCAN+rVV10": {"on_each_member's_sign": {"agree": 2, "disagree": 0}, "on_each_pair's_order": {"agree": 1, "disagree": 0}, "mean_difference": 0.09, "mean_absolute_difference_as_percent_of_the_mean_size": 7.7, "mean_absolute_difference_in_changes_between_members_as_percent_of_their_mean_size": 6.5}, "rev-vdW-DF2 against r²SCAN+rVV10": {"on_each_member's_sign": {"agree": 2, "disagree": 0}, "on_each_pair's_order": {"agree": 1, "disagree": 0}, "mean_difference": -0.03, "mean_absolute_difference_as_percent_of_the_mean_size": 2.6, "mean_absolute_difference_in_changes_between_members_as_percent_of_their_mean_size": 12.9}, "RPBE against r²SCAN+rVV10": {"on_each_member's_sign": {"agree": 2, "disagree": 0}, "on_each_pair's_order": {"agree": 1, "disagree": 0}, "mean_difference": 0.04, "mean_absolute_difference_as_percent_of_the_mean_size": 5.1, "mean_absolute_difference_in_changes_between_members_as_percent_of_their_mean_size": 38.7}}}, {"quantity": "the largest rise on the whole way from the reactants to the products, any desorption included, in eV", "methods_and_checks": ["Plane-wave PAW DFT on slabs in VASP 6.6.1, with no zero-point terms. A learned potential proposed the structures, r²SCAN+rVV10 converged them, and any other method is a single point on those. This sort of step missed our check against measurements. Against 6 measured barriers to the desorption of H₂ from Si, Ge and diamond, and of HCl and HBr from Ge, with zero-point terms added and the lowest of our mechanisms for each, r²SCAN+rVV10 was off by 0.33 eV on average (15% of their mean size), and too high in 4. On the same structures the error was 0.34 eV (15%) in HSE06-D3(BJ), 0.43 eV (19%) in rev-vdW-DF2, 0.49 eV (21%) in RPBE. Of 8 differences over 0.3 eV between those cases, r²SCAN+rVV10 had the right sign in 8, and was off by 0.63 eV (39%) on average. Most of the references rest on desorption peaks with an assumed prefactor, and are uncertain by about 15%. The largest misses, on diamond, are each for one mechanism. These checks, and any counts of repeated searches, are from calculations in our DFT code, another code. On our DFT code's structures for 81 cases, VASP's barriers and energies differed from that code's by a mean 0.016 eV in r²SCAN+rVV10 (1.4% of their mean size), by 0.009 eV or less in HSE06-D3(BJ) and RPBE (under 1%), and by 0.031 eV in rev-vdW-DF2 (3%). In the 38 quickest of 64 cases that were repeated whole, r²SCAN+rVV10's values differed by a median 0.013 eV (1%). But three of those searches ended with another path or site, and had values up to fourfold, or 1.5 eV, apart. RPBE has no dispersion term, so can put a state that dispersion binds, as it does a large adsorbed molecule, far too high. The methods' agreement is therefore also counted without it."], "members": [{"member": "at two bonded surface atoms (Al–CH₃ and As–H)", "note": "Its own record lists a doubt.", "r²SCAN+rVV10": 1.33, "HSE06-D3(BJ)": 1.43, "rev-vdW-DF2": 1.28, "RPBE": 1.31}, {"member": "at two top atoms that face each other across a trough (Al–CH₃ and As–H)", "r²SCAN+rVV10": 1.02, "HSE06-D3(BJ)": 1.1, "rev-vdW-DF2": 1.01, "RPBE": 1.12}], "agreement": {"margin": 0.03, "all methods but RPBE": {"on_each_member's_sign": {"agree": 2, "disagree": 0}, "on_each_pair's_order": {"agree": 1, "disagree": 0}}, "all methods": {"on_each_member's_sign": {"agree": 2, "disagree": 0}, "on_each_pair's_order": {"agree": 1, "disagree": 0}}, "HSE06-D3(BJ) against r²SCAN+rVV10": {"on_each_member's_sign": {"agree": 2, "disagree": 0}, "on_each_pair's_order": {"agree": 1, "disagree": 0}, "mean_difference": 0.09, "mean_absolute_difference_as_percent_of_the_mean_size": 7.7, "mean_absolute_difference_in_changes_between_members_as_percent_of_their_mean_size": 6.5}, "rev-vdW-DF2 against r²SCAN+rVV10": {"on_each_member's_sign": {"agree": 2, "disagree": 0}, "on_each_pair's_order": {"agree": 1, "disagree": 0}, "mean_difference": -0.03, "mean_absolute_difference_as_percent_of_the_mean_size": 2.6, "mean_absolute_difference_in_changes_between_members_as_percent_of_their_mean_size": 12.9}, "RPBE against r²SCAN+rVV10": {"on_each_member's_sign": {"agree": 2, "disagree": 0}, "on_each_pair's_order": {"agree": 1, "disagree": 0}, "mean_difference": 0.04, "mean_absolute_difference_as_percent_of_the_mean_size": 5.1, "mean_absolute_difference_in_changes_between_members_as_percent_of_their_mean_size": 38.7}}}, {"quantity": "the reaction energy, in eV", "methods_and_checks": ["Plane-wave PAW DFT on slabs in VASP 6.6.1, with no zero-point terms. A learned potential proposed the structures, r²SCAN+rVV10 converged them, and any other method is a single point on those. This sort of step missed our check against measurements. Against 6 measured barriers to the desorption of H₂ from Si, Ge and diamond, and of HCl and HBr from Ge, with zero-point terms added and the lowest of our mechanisms for each, r²SCAN+rVV10 was off by 0.33 eV on average (15% of their mean size), and too high in 4. On the same structures the error was 0.34 eV (15%) in HSE06-D3(BJ), 0.43 eV (19%) in rev-vdW-DF2, 0.49 eV (21%) in RPBE. Of 8 differences over 0.3 eV between those cases, r²SCAN+rVV10 had the right sign in 8, and was off by 0.63 eV (39%) on average. Most of the references rest on desorption peaks with an assumed prefactor, and are uncertain by about 15%. The largest misses, on diamond, are each for one mechanism. These checks, and any counts of repeated searches, are from calculations in our DFT code, another code. On our DFT code's structures for 81 cases, VASP's barriers and energies differed from that code's by a mean 0.016 eV in r²SCAN+rVV10 (1.4% of their mean size), by 0.009 eV or less in HSE06-D3(BJ) and RPBE (under 1%), and by 0.031 eV in rev-vdW-DF2 (3%). In the 38 quickest of 64 cases that were repeated whole, r²SCAN+rVV10's values differed by a median 0.013 eV (1%). But three of those searches ended with another path or site, and had values up to fourfold, or 1.5 eV, apart. RPBE has no dispersion term, so can put a state that dispersion binds, as it does a large adsorbed molecule, far too high. The methods' agreement is therefore also counted without it."], "members": [{"member": "at two bonded surface atoms (Al–CH₃ and As–H)", "note": "Its own record lists a doubt.", "r²SCAN+rVV10": 0.06, "HSE06-D3(BJ)": 0.12, "rev-vdW-DF2": -0.02, "RPBE": -0.43}, {"member": "at two top atoms that face each other across a trough (Al–CH₃ and As–H)", "r²SCAN+rVV10": -0.38, "HSE06-D3(BJ)": -0.34, "rev-vdW-DF2": -0.42, "RPBE": -0.85}], "agreement": {"margin": 0.03, "all methods but RPBE": {"on_each_member's_sign": {"agree": 1, "disagree": 0, "too_close_to_tell": 1}, "on_each_pair's_order": {"agree": 1, "disagree": 0}}, "all methods": {"on_each_member's_sign": {"agree": 1, "disagree": 1}, "on_each_pair's_order": {"agree": 1, "disagree": 0}}, "HSE06-D3(BJ) against r²SCAN+rVV10": {"on_each_member's_sign": {"agree": 2, "disagree": 0}, "on_each_pair's_order": {"agree": 1, "disagree": 0}, "mean_difference": 0.05, "mean_absolute_difference_as_percent_of_the_mean_size": 22.7, "mean_absolute_difference_in_changes_between_members_as_percent_of_their_mean_size": 4.5}, "rev-vdW-DF2 against r²SCAN+rVV10": {"on_each_member's_sign": {"agree": 1, "disagree": 0, "too_close_to_tell": 1}, "on_each_pair's_order": {"agree": 1, "disagree": 0}, "mean_difference": -0.06, "mean_absolute_difference_as_percent_of_the_mean_size": 27.3, "mean_absolute_difference_in_changes_between_members_as_percent_of_their_mean_size": 9.1}, "RPBE against r²SCAN+rVV10": {"on_each_member's_sign": {"agree": 1, "disagree": 1}, "on_each_pair's_order": {"agree": 1, "disagree": 0}, "mean_difference": -0.48, "mean_absolute_difference_as_percent_of_the_mean_size": 218.2, "mean_absolute_difference_in_changes_between_members_as_percent_of_their_mean_size": 4.5}}}]}